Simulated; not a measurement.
{"material": "I-4 Zr₃Te(110) on P6₃/mmc Zr(0001)", "family": "joints between two conductors", "design": {"substrate": "Zr", "film": "Zr3Te", "fit": 1}, "method": "One abrupt interface between two stoichiometric slabs in vacuum, at 0 K, with the film strained to the substrate. Indices are on the axes of each space group's standard setting. Each crystal was relaxed beforehand in r²SCAN+rVV10 in VASP. The learned potential PET-MAD ranked its faces and endings, and with D3 chose the arrangement, and but for magnetic metals and some other magnets set the film's thinning and inner displacements and each slab's far face, which DFT holds as they are. r²SCAN+rVV10 in our DFT code (PAW, 480 eV, dipole correction) relaxed up to 6 Å on each side of the interface, and the same atoms of each slab alone, for up to three pairs of endings. The values are those of the pair with the highest work of separation less the cost of its two cuts, which is the potential's less what the bare slabs gain in DFT.", "check_against_measurements": {"summary": "The works were compared with published values for 30 pairs. The 6 pairs of solid elements, whose values rest on estimated surface energies, were 0.27 J/m² off (root mean square), but the 24 of a metal on a carbide, nitride or boride, mostly measured as liquid drops and then raised by 28% (the median by which the solid metals' calculated surface energies exceed their liquids' measured surface tensions), were 1.3 J/m² too high on average, and their differences hardly beat predicting none (1.15 against 1.26 J/m²). The work functions of 41 faces, nearly all of elements, were 0.31 eV off, and 0.11 eV too low on average. Works between other compounds, and the distance, are unchecked. About a fifth of the library was added after this comparison: most of its magnets, ordered alloys and semimetals, every crystal of over 24 atoms, and those with Pr, Nd or a noble gas.", "properties": {"work of separation": {"bar": "missed, with an error in a change of 1.18 J/m², against a bar of 0.45 and 1.44 for predicting no change", "least_change_taken_as_resolved": "1.45 J/m²"}, "contact potential": {"bar": "missed, with an error in a change of 0.41 eV, against a bar of 0.30 and 0.82 for predicting no change", "least_change_taken_as_resolved": "0.45 eV"}}}, "warnings": ["Nothing tests whether the two crystals would react, or whether this interface could be grown. Other faces, endings or oxygen contents can give very different values."], "substrate": {"formula": "Zr", "space_group": "P6_3/mmc", "lattice_lengths_A": [3.236, 3.236, 5.14], "face": "(0001)", "cells_in_the_ending": 1, "outer_planes_before_relaxing": "Zr, Zr at 2.6 Å", "bare_work_function_eV": 4.39}, "film": {"formula": "Zr3Te", "space_group": "I-4", "lattice_lengths_A": [11.365, 11.365, 5.649], "face": "(110)", "cells_in_the_ending": 1, "outer_planes_before_relaxing": "Zr, Zr₂ at 1.3 Å, Zr₂ at 1.7 Å, Zr at 3.0 Å", "note": "The lattice lengths are the unstrained crystal's, and the bare levels the strained film's.", "bare_work_function_eV": 3.57}, "fit": "1 cell of Zr₃Te(110) on 5 of Zr(0001), with [001] along [1-100], in 45.4 Å² and 57 atoms; the film is strained by +0.7% and −0.8% in the plane and +0.1% along its normal", "values": {"work_of_separation_J_per_m2": 3.69, "shortest_distance_across_A": 2.81, "contact_potential_eV": -0.83}, "standard_errors": {}, "definitions": {"work_of_separation_J_per_m2": "The energy to part the interface into two relaxed slabs, with the film still strained.", "shortest_distance_across_A": "The shortest distance between an atom of the substrate and one of the film.", "contact_potential_eV": "The film's work function less the substrate's, on the bare faces that join."}, "search": ["the learned potential PET-MAD, with D3's dispersion, relaxed 48 placings of 3 pairs of endings, and has a work of separation of 3.87 J/m² for this one", "Zr ends, before relaxing and in one cell of its face, in Zr, Zr at 2.6 Å", "Zr₃Te ends, before relaxing and in one cell of its face, in Zr, Zr₂ at 1.3 Å, Zr₂ at 1.7 Å, Zr at 3.0 Å"], "other_endings": ["in the same DFT with Zr₃Te ending in Zr₂, ZrTe at 0.6 Å, Te at 1.2 Å, Zr at 1.8 Å, which ranks 0.62 J/m² behind: contact potential −1.13 eV and work of separation 2.99 J/m² (its joined cell's furthest atom, of Zr, moved 0.38 Å)", "in the same DFT with Zr₃Te ending in Te, ZrTe at 0.6 Å, Zr₂ at 1.1 Å, Zr₂ at 2.8 Å, which ranks 0.94 J/m² behind: contact potential −0.62 eV and work of separation 2.74 J/m² (its joined cell's furthest atom, of Zr, moved 0.76 Å)"], "bonding": "shortest distance across 2.81 Å (Zr–Zr, the film's atom first); contacts within 1.17 times their covalent radii and 0.7 Å of both atoms' shortest: Zr–Zr 33.1 per nm² at 2.81–3.40 Å", "structure": {"cell_A": [[0.0, 5.605, 0.0], [-8.091, -2.803, 0.0], [0.0, 0.0, 40.32]], "symbols": "Zr Zr Zr Zr Zr Zr Zr Zr Zr Zr Zr Zr Zr Zr Zr Zr Zr Zr Zr Zr Zr Zr Zr Zr Zr Te Te Zr Zr Zr Zr Zr Zr Te Te Zr Zr Zr Zr Zr Zr Te Te Zr Zr Zr Zr Zr Zr Te Te Zr Zr Zr Zr Zr Zr", "substrate_atoms": 25, "positions_from_the_learned_potential_A": [[-4.87, 0.93, 6.57], [-6.47, 1.87, 9.0], [-4.85, 0.93, 11.61], [-6.57, 1.92, 14.16], [-5.07, 0.94, 16.53], [-1.63, 0.93, 6.57], [-3.24, 1.87, 9.0], [-1.62, 0.93, 11.61], [-3.19, 1.87, 14.24], [-1.36, 0.78, 16.73], [-3.25, 3.74, 6.57], [-4.85, -0.94, 9.0], [-3.24, 3.74, 11.61], [-4.87, -0.99, 14.12], [-3.28, 4.04, 16.68], [-6.48, -1.87, 6.57], [-8.09, -0.94, 9.0], [-6.47, -1.87, 11.61], [-8.04, -0.9, 14.19], [-6.42, -1.82, 16.88], [-0.01, 3.74, 6.57], [-1.62, 4.67, 9.0], [-0.0, 3.74, 11.61], [-1.61, 4.67, 14.14], [-0.2, 3.58, 16.91], [-0.61, 3.52, 33.75], [-5.31, 3.07, 33.2], [-0.2, 0.72, 32.8], [-6.05, 0.28, 32.45], [-2.97, 4.47, 32.18], [-3.59, 1.83, 30.83], [-0.56, 3.11, 30.7], [-6.39, 3.34, 30.38], [-1.25, 0.29, 30.17], [-5.94, 0.54, 29.61], [-3.5, -1.2, 29.09], [-0.05, 4.54, 27.86], [-1.81, 2.02, 27.75], [-4.8, 2.0, 27.42], [-6.56, -1.06, 27.33], [-3.13, 4.37, 26.1], [-0.72, 0.5, 25.53], [-5.35, 0.23, 24.99], [-0.2, 3.29, 24.87], [-6.07, 3.04, 24.55], [-3.04, 1.85, 24.35], [-3.6, -0.99, 22.82], [-0.61, 0.25, 22.62], [-6.45, 0.53, 22.29], [-1.26, 3.05, 22.14], [-5.99, 3.35, 21.6], [-3.55, 1.56, 21.19], [-0.11, 1.75, 19.64], [-1.79, 4.66, 19.66], [-4.8, -0.8, 19.41], [-6.51, 1.75, 19.23], [-3.24, 1.89, 18.54]], "relaxed_positions_A": [[-4.87, 0.93, 6.57], [-6.47, 1.87, 9.0], [-4.85, 0.93, 11.61], [-6.56, 1.9, 14.17], [-5.06, 0.91, 16.55], [-1.63, 0.93, 6.57], [-3.24, 1.87, 9.0], [-1.62, 0.93, 11.61], [-3.21, 1.87, 14.2], [-1.42, 0.8, 16.73], [-3.25, 3.74, 6.57], [-4.85, -0.94, 9.0], [-3.24, 3.74, 11.61], [-4.88, -0.97, 14.12], [-3.28, 3.99, 16.68], [-6.48, -1.87, 6.57], [-8.09, -0.94, 9.0], [-6.47, -1.87, 11.61], [-8.05, -0.91, 14.19], [-6.47, -1.84, 16.87], [-0.01, 3.74, 6.57], [-1.62, 4.67, 9.0], [0.0, 3.74, 11.61], [-1.62, 4.67, 14.14], [-0.19, 3.59, 16.92], [-0.61, 3.54, 33.74], [-5.31, 3.08, 33.2], [-0.2, 0.74, 32.79], [-6.05, 0.3, 32.45], [-2.97, 4.49, 32.18], [-3.6, 1.84, 30.83], [-0.56, 3.12, 30.7], [-6.39, 3.36, 30.37], [-1.26, 0.3, 30.17], [-5.94, 0.56, 29.61], [-3.5, -1.19, 29.09], [-0.06, 4.56, 27.85], [-1.81, 2.04, 27.75], [-4.8, 2.02, 27.41], [-6.57, -1.05, 27.33], [-3.13, 4.39, 26.09], [-0.72, 0.52, 25.53], [-5.35, 0.25, 24.99], [-0.2, 3.31, 24.86], [-6.07, 3.06, 24.55], [-3.04, 1.87, 24.35], [-3.56, -0.96, 22.83], [-0.57, 0.3, 22.59], [-6.39, 0.55, 22.28], [-1.22, 3.08, 22.11], [-5.94, 3.37, 21.61], [-3.53, 1.57, 21.2], [-0.09, 1.77, 19.61], [-1.72, 4.7, 19.61], [-4.81, -0.76, 19.38], [-6.5, 1.76, 19.25], [-3.26, 1.94, 18.6]], "largest_force_eV_per_A": 0.051}, "run_times": ["structure search with the learned potential PET-MAD and D3 (57 atoms): 144 s on 16 vCPUs (AMD EPYC).", "r²SCAN+rVV10 relaxation of a slab in our DFT code, 7 runs (25 to 57 atoms): 21 to 174 s each on 16 vCPUs (AMD EPYC, Intel Xeon).", "r²SCAN+rVV10 single point of a slab in our DFT code, 7 runs (25 to 57 atoms): 19 to 118 s each on 16 vCPUs (AMD EPYC, Intel Xeon)."]}